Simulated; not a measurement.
{"formula": "Ag3SbSe2S2", "space_group": "C2", "property": "point defect", "of": {"defect": "W on Sb's site"}, "method": {"name": "r²SCAN+rVV10 supercell at one k-point, searched from several starting structures in PBEsol, corrected for its size, and set against HSE06's band edges", "program": "VASP 6.6.1, with our DFT code for the band edges and the permittivity, and pydefect 0.10.1 for the correction"}, "notes": ["Charges from +2 to −1 were calculated, in a supercell of 48 atoms whose images lie 10.7 Å apart. There, at one mean-value k-point, away from Γ, VASP relaxed 15 defect structures with PBEsol, and then, with r²SCAN+rVV10, the best at each charge that the defect held. A relaxation stops, often at its first step in the second functional, once it is predicted to gain under 4 meV more in the first or 8 meV in the second, and that gain is counted. One that runs out of steps may have up to 50 meV left. The size correction (after Kumagai and Oba) uses a static permittivity of 10.7 to 14.6 by axis.", "Only the nearest neighbours are listed, so longer bonds may be left out.", "Spin–orbit coupling is left out, though it is strong in the 5d shell of W, so any level or spin that involves that shell is less sure.", "The remaining notes are on the crystal's structure and ground state.", "r²SCAN+rVV10 puts Cu's and Ag's filled d levels too high, so such a compound's gap is typically 0.6 to 1.1 eV too narrow, and can close."], "caution": "Some of these results are doubtful; see the notes after them.", "structure": {"cell": {"a": 12.639, "b": 5.698, "c": 6.149, "beta": 118.61}, "sites": [["Ag", "2a", 0, 0, 0], ["Ag", "4c", 0.2191, 0.3434, 0.2694], ["Sb", "2b", 0, 0.4438, 0.5], ["Se", "4c", 0.1435, 0.169, 0.8354], ["S", "4c", 0.1099, 0.6717, 0.3511]], "relaxed_in": "r²SCAN+rVV10", "starting_structure": "a calculated one from the Open Quantum Materials Database"}, "values": {"host_band_gap_eV": 1.08, "stable_charges": [1, 0], "further_charges_may_be_stable": true, "transition_levels": [{"charges": "+1/0", "above_valence_band_eV": 1.06, "below_conduction_band_eV": 0.02, "kind": "shallow donor"}], "formation_energy_with_fermi_level_at_valence_band_top_eV": {"+1": 0.57, "0": 1.63}, "formation_energy_with_fermi_level_in_mid_gap_eV": 1.11, "growth_for_these_energies": {"favours_the_defect": "most", "chemical_potentials_from_elements_at_0_K_eV": {"W": -2.53, "Sb": -0.66}, "in_equilibrium_with": ["the phases into which the crystal would decompose, in its place", "solid AgSe₂ (structure by analogy)", "solid Ag₂Se from the Materials Project", "solid WS₂ from the Materials Project", "solid AgSbS₂ from the Materials Project"]}}, "ground_state": {"method": "r²SCAN+rVV10", "program": "our DFT code", "energy_above_hull_meV_per_atom": 42, "magnetic_order": "none"}, "notes_on_the_results": {"notes": ["Aligned by the mean electrostatic potential, HSE06's valence-band top lies 0.38 eV below r²SCAN+rVV10's, and its conduction-band bottom 0.17 eV above r²SCAN+rVV10's, whose gap is 0.53 eV with the supercell's settings. These values leave out spin–orbit coupling, which hardly changes the ground state's gap. Unless it is said below, a deep level stays put while those edges move, so its depth changes by that edge's shift.", "The level (+1/0) is shallow: no deeper state of its electron was found by a search that began in PBEsol, and a hydrogen-like model with a calculated band mass of 0.2 free-electron masses binds it by roughly 0.017 eV. No negative state was found to be stable in the gap (though the crossing (+1/−1) lies only 0.28 eV inside the conduction band).", "At a charge of +1, it has 2 S at 2.21 Å and 2 Se at 2.35 Å, where Sb had 2 S at 2.38 Å and 2 Se at 2.53 Å.", "At a charge of −1 it or the atoms near it can rearrange, but the best such structure that was found misses being stable by 0.58 eV where it comes nearest: it has 2 S at 2.22 Å and 2 Se at 2.32 to 2.35 Å, where Sb had 2 S at 2.38 Å and 2 Se at 2.53 Å, and one Se atom has moved 0.8 Å off its site.", "These energies put the crystal 42 meV per atom above its competing phases of other formulas, so it is taken as level with them, which narrows the chemical potentials' range or fixes them.", "Where W has a partly filled d or f shell, its levels are less sure, since r²SCAN misplaces such a shell. At a charge of −1 the extra electrons spread widely from each of the search's usual starting structures that settled in PBEsol, whose conduction band lies too low. So four distorted starting structures were relaxed again at a k-point where that band lies 0.09 eV higher. The lowest structure that kept those electrons localised gave no such state back at the usual k-point, with its atoms held. A DX centre isn't ruled out.", "These numbers aren't settled, and are only for information. With the Fermi level at the valence-band top, the formation energy came out at 3.29 eV at a charge of −1.", "The remaining notes are on the crystal's structure and ground state.", "The crystal's relaxation moved far from the starting structure."], "on_the_method": {"known_error": "Twenty donors' levels were 0.15 eV from measured ones on average, but the seven deeper than 0.1 eV were 0.4 off and the worst 1.4; formation energies were 0.5 eV off for Schottky and Frenkel pairs, nearly all in halides, and a like calculation of neutral oxygen vacancies was 0.8 eV off."}}, "run_times": {"this_property": ["Our DFT code, r²SCAN single point, 2 runs (8 atoms): 22 s (200 k-points) and 46 s (48 k-points) on 4 vCPUs.", "Our DFT code, r²SCAN single point with band energies (8 atoms, 120 k-points, bands at 172 k-points): 19 s on 16 vCPUs (AMD EPYC).", "Our DFT code, r²SCAN single point with band energies (8 atoms, 120 k-points, bands at 5 k-points): 25 s on 4 vCPUs (AMD EPYC).", "Our DFT code, HSE06 single point with band energies (8 atoms, 75 k-points, bands at 2 k-points): 96 s on 16 vCPUs (AMD EPYC).", "Our DFT code, r²SCAN single point with band energies (8 atoms, 5×5×5 k-mesh, bands at 4 k-points): 16 s on 4 vCPUs (AMD EPYC).", "Our DFT code, r²SCAN DFPT Γ-point phonons, permittivity and Born charges with their ground state (8 atoms, 200 k-points, further k-points of its own for the field's response): 2.3 min on 16 vCPUs (AMD EPYC).", "pydefect, finite-size charge corrections, 18 runs: 2 to 4 s each on 4 vCPUs (AMD EPYC), summing to 50 s.", "Its runs, timed or not, include those on the perfect crystal, and any on an element, but not those behind its hull of competing phases."]}}